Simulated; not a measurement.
{"material": "amorphous Si₃N₄", "defect": "Ga in place of Si", "method": "These results are calculated by density functional theory, in the hybrid HSE06 unless a key names another functional. The film is modelled by 6 periodic cells, with no surface, which were chosen from 32 for a low energy, a wide gap and few dangling bonds. First learned NEP potentials quenched them from the melt at about 20 K/ps and a chosen density, with springs against gas molecules, and the learned PET-MAD-S 1.6 annealed those. r²SCAN then aged each by keeping whichever of over 100 local disturbances lowered it, and r²SCAN+rVV10 relaxed it to zero stress. Plain r²SCAN then relaxed its atoms once more. Each site is a random Si atom of a cell. The film only relaxes about the defect, and isn't melted or annealed with it, so an impurity that was there during growth may be bonded otherwise. Our plane-wave PAW DFT code relaxed each charge at fixed volume and spin, first in r²SCAN (500 eV) from distorted starts and from the neighbouring charges' structures, and then in HSE06 (450 eV) from the best of those, at Γ. Spin–orbit coupling and zero-point motion are left out. Charged cells have Kumagai and Oba's correction, and vertical levels that of Gake et al., both in our own code, with the film's dielectric constants from perturbation theory in r²SCAN, at Γ in one to three of its cells.", "known_error": "In our tests, mostly on vacancies, H and main-group guests in oxides and nitrides, a site's thermodynamic level in HSE06 moved by 0.05 eV in VASP at the same structures (root mean square), by 0.2 in a cell four times as large, and by 0.2 with 60% more starts, which moved a mean of six sites by 0.1. Most hardly moved, and a few by 1 eV or more. Those starts moved HSE06's vertical levels by 0.4 eV, and formation energies in both HSE06 and r²SCAN by 0.2, apart from two sites in Si₃N₄. Where we compared them, HSE06's gaps of such cells lay from about 1.5 eV under measured ones (SiO₂ and AlN) to about 1 over (Nb₂O₅), so whether a level near an edge is in a real film's gap isn't settled.", "check_against_measurements": "We found no measured level of an identified defect in an amorphous nitride. In HSE06, eleven vertical levels in amorphous oxides were 0.9 eV from measured absorption, photoemission and detrapping energies (root mean square), which misses our bar of 0.6, though an absorption also has the attraction that these leave out. The error in a change was 1.2 eV, against 2.1 for predicting none. HSE06's thermodynamic levels in two silicate glasses failed against redox potentials in melts: under 80% of pairs were in order, and changes were worse than predicting none. A melt compensates each charge and these cells don't, and the errors follow the defect's charge, by about 1 eV for each unit.", "warnings": [], "definitions": "A level is the Fermi level at which two relaxed charges are equal in energy, whatever barrier lies between them. A vertical level keeps the atoms of its first charge, and has no attraction between electron and hole. Each method's edges are its own highest filled and lowest empty levels of the same cell with nothing added. They can be tail states, and they and the film's own traps can lie on the miscoordinated atoms that a fast quench leaves. U is the level at which a charge gains an electron less that at which it loses one. It is given only at sites where every carrier is on or beside the defect, and the spin on the Ga changes in both steps with no bond between anions made or broken, so its mean needn't be the difference of the mean levels. A carrier counts as spread if under about half of it lies in a sphere of 15 atoms' volume. So small a cell can't hold a shallow, hydrogen-like state. A state with no unpaired electron is spin-restricted. Each method has its own state of each charge, which is the lowest that it found, except that one with a spread carrier has to be 0.7 eV lower to count, and one with a carrier trapped elsewhere 0.5 eV. Charges that weren't tried can be lower, as the film itself can trap further carriers. A bond is any contact within 0.45 Å of the covalent radii's sum that no third atom bridges at over 80°. Formation energies have the Fermi level at the method's own valence edge, and exchange atoms with α-Ga and Si. They leave out what the glass itself gained, where undoing the defect shows a gain. If the Ga held all the change, its formal valence would be the charge plus 4. An atom's spin or share is that in its Voronoi cell.", "charges_tried": ["0", "−1", "−2", "−3"], "site": "4 of 6", "place_angstrom": [8.9, 2.9, 5.45], "bonds_of_the_Si_that_was_there_in_r2scan": "N at 1.63, N at 1.73, N at 1.81, N at 1.84 Å", "the_host_cells_atoms_by_number_of_bonds_in_r2scan": {"N": {"2": 3, "3": 56, "4": 5}, "Si": {"4": 46, "5": 2}}, "structure_before_relaxing_made_from_the_r2scan_host": {"lattice_angstrom": [[10.895, -0.11, -0.23], [-0.111, 10.593, 0.037], [-0.231, 0.037, 10.568]], "positions_angstrom": {"N1": [8.18, 4.23, 0.93], "N2": [6.52, 0.1, 9.46], "N3": [7.82, 9.2, 4.79], "N4": [3.16, 2.53, 0.58], "N5": [0.16, 4.86, 8.09], "N6": [5.73, 0.32, 6.84], "N7": [5.23, 3.56, 2.25], "N8": [5.9, 0.13, 4.06], "N9": [1.57, 10.33, 7.78], "N10": [7.11, 6.58, 0.59], "N11": [5.29, 4.15, 7.15], "N12": [2.09, 9.65, 10.44], "N13": [7.27, 9.54, 2.02], "N14": [4.32, 7.58, 6.56], "N15": [3.23, 3.65, 5.17], "N16": [2.48, 4.24, 2.72], "N17": [7.47, 2.34, 8.16], "N18": [1.25, 0.19, 2.22], "N19": [9.86, 2.35, 6.88], "N20": [9.54, 6.27, 9.98], "N21": [8.59, 1.46, 0.4], "N22": [4.88, 6.47, 9.06], "N23": [1.02, 7.09, 6.51], "N24": [9.58, 3.28, 4.01], "N25": [4.81, 5.26, 4.49], "N26": [6.9, 1.74, 2.34], "N27": [1.92, 1.7, 6.45], "N28": [6.91, 8.38, 7.76], "N29": [8.71, 10.39, 7.96], "N30": [4.51, 9.2, 8.72], "N31": [4.66, 8.19, 0.63], "N32": [4.71, 6.1, 1.79], "N33": [8.92, 7.16, 2.11], "N34": [7.29, 5.13, 8.63], "N35": [2.18, 9.92, 4.8], "N36": [9.76, 3.53, 9.56], "N37": [10.87, 2.75, 1.55], "N38": [7.17, 5.26, 3.31], "N39": [8.37, 8.78, 10.25], "N40": [5.85, 2.62, 10.38], "N41": [7.79, 4.11, 5.99], "N42": [1.22, 1.8, 4.05], "N43": [1.27, 2.48, 8.97], "N44": [5.33, 8.03, 3.6], "N45": [9.33, 7.93, 6.5], "N46": [3.6, 4.05, 9.38], "N47": [-0.28, 8.82, 8.97], "N48": [2.66, 8.55, 2.48], "N49": [1.31, 4.8, 0.21], "N50": [10.42, 10.21, 5.78], "N51": [2.99, 6.85, 4.39], "N52": [9.47, 0.51, 3.03], "N53": [5.72, 2.46, 4.88], "N54": [2.82, 5.52, 7.28], "N55": [0.02, 5.5, 2.73], "N56": [2.38, 7.81, 8.79], "N57": [3.78, 1.49, 3.0], "N58": [8.13, 1.24, 5.53], "N59": [3.88, 1.31, 8.79], "N60": [9.49, 5.95, 4.81], "N61": [0.95, 4.51, 5.32], "N62": [0.29, 7.95, 4.06], "N63": [0.25, 8.2, 1.18], "N64": [6.75, 6.78, 5.57], "Si65": [7.53, 9.54, 8.91], "Si66": [2.08, 3.61, 10.06], "Si67": [6.29, 0.96, 5.51], "Si68": [5.5, 5.11, 2.94], "Si69": [5.27, 7.87, 7.98], "Si70": [10.62, 7.15, 2.35], "Si71": [8.03, 5.71, 1.96], "Si72": [4.94, 7.01, 5.02], "Si73": [5.34, 6.65, 0.23], "Si74": [1.35, 0.1, 6.06], "Si75": [7.65, 8.09, 6.18], "Si76": [7.79, 5.53, 4.99], "Si77": [4.2, 5.05, 8.19], "Si78": [5.13, 0.16, 8.33], "Si79": [10.46, 7.28, 5.35], "Si80": [6.63, 3.06, 1.33], "Si81": [-0.21, 3.17, 8.38], "Si82": [4.85, 3.74, 5.55], "Si83": [8.1, 0.59, 1.91], "Si84": [1.75, 2.88, 5.28], "Si85": [2.38, 0.58, 3.5], "Si86": [2.02, 8.28, 4.08], "Si87": [7.11, 1.65, 9.69], "Si88": [3.44, 8.7, 9.91], "Si89": [10.62, 5.05, 9.49], "Si90": [6.99, 3.97, 7.55], "Si91": [9.89, 9.35, 7.28], "Si92": [9.53, 2.9, 0.5], "Si93": [7.93, 5.56, 10.0], "Si94": [7.91, 8.21, 1.15], "Si95": [9.12, -0.08, 4.68], "Si96": [0.98, 4.37, 1.87], "Si97": [1.35, 9.15, 8.96], "Si98": [4.19, 7.75, 2.26], "Si99": [2.68, 7.22, 7.19], "Si100": [3.54, 2.98, 2.14], "Si101": [11.0, 1.32, 2.58], "Si102": [2.93, 5.1, 4.26], "Si103": [5.48, 1.63, 3.37], "Si104": [6.51, 9.3, 3.63], "Si105": [1.56, 9.36, 1.39], "Si106": [1.18, 5.39, 6.84], "Si107": [2.27, 1.35, 8.1], "Si108": [10.42, 4.69, 4.07], "Si109": [8.53, 1.32, 7.27], "Si110": [9.9, 7.98, 10.1], "Si111": [4.21, 2.55, 9.93], "Ga112": [8.9, 2.9, 5.45]}}, "gap_in_hse06_ev": 4.14, "gap_in_r2scan_ev": 3.26, "levels": [{"charges": "0/−1", "above_valence_edge_in_hse06_ev": 0.87, "below_conduction_edge_in_hse06_ev": 3.27, "above_valence_edge_in_r2scan_ev": 0.31, "notes_on_hse06": ["Here a carrier lies mainly on the film's atoms beyond the defect's first neighbours at charge 0, in a trap that the film has anyway or that the defect made."]}, {"charges": "−1/−2", "above_valence_edge_in_hse06_ev": 2.89, "below_conduction_edge_in_hse06_ev": 1.25, "above_valence_edge_in_r2scan_ev": 2.23, "notes_on_hse06": ["Here a carrier lies mainly on the film's atoms beyond the defect's first neighbours at charge −2, in a trap that the film has anyway or that the defect made."]}, {"charges": "−2/−3", "above_valence_edge_in_hse06_ev": 2.82, "below_conduction_edge_in_hse06_ev": 1.32, "above_valence_edge_in_r2scan_ev": 2.28, "notes_on_hse06": ["Here a carrier lies mainly on the film's atoms beyond the defect's first neighbours at charge −2 and −3, in a trap that the film has anyway or that the defect made."]}, {"charges": "−1/−3", "above_valence_edge_in_hse06_ev": 2.85, "below_conduction_edge_in_hse06_ev": 1.28, "above_valence_edge_in_r2scan_ev": 2.26, "notes_on_hse06": ["Here a carrier lies mainly on the film's atoms beyond the defect's first neighbours at charge −3, in a trap that the film has anyway or that the defect made."]}], "states_in_hse06": [{"charge": "0", "unpaired_electrons": 1, "carriers": "some trapped elsewhere in the film", "lowest_of_the_charges_tried_at_fermi_levels": "below 0.87 eV", "formation_energy_in_r2scan_ev": 2.56, "bonds_of_the_added_Ga": "N at 1.83, N at 1.84, N at 1.96, N at 1.98 Å", "atoms_with_most_spin": [{"atom": "N18", "spin": 0.84, "from_the_added_atom_angstrom": 5.8, "bonds": "Si at 1.72, Si at 1.73 Å"}], "other_minima": [{"uncorrected_energy_over_this_in_hse06_ev": 0.21, "unpaired_electrons": 1}, {"uncorrected_energy_over_this_in_hse06_ev": 0.69, "unpaired_electrons": 1, "carriers": "on or beside the defect"}], "unpaired_electrons_tried_in_either_method": [1], "starts": {"HSE06": 4, "r²SCAN": 14}, "largest_force_ev_per_angstrom": 0.008, "relaxed_positions_of_atoms_that_moved_over_0.15_angstrom": {"N18": [1.39, 0.11, 2.09], "N19": [9.94, 2.23, 6.96], "N24": [9.7, 3.28, 3.85], "N48": [2.66, 8.37, 2.45], "Si101": [10.53, 2.02, 3.06], "Si105": [1.65, 9.22, 1.34]}}, {"charge": "−1", "unpaired_electrons": 0, "lowest_of_the_charges_tried_at_fermi_levels": "above 0.87 eV and below 2.85 eV", "formation_energy_in_r2scan_ev": 2.87, "correction_included_in_hse06_ev": 0.12, "bonds_of_the_added_Ga": "N at 1.83, N at 1.85, N at 1.97, N at 1.98 Å", "unpaired_electrons_tried_in_either_method": [0], "starts": {"HSE06": 1, "r²SCAN": 7}, "largest_force_ev_per_angstrom": 0.048, "relaxed_positions_of_atoms_that_moved_over_0.15_angstrom": {"N19": [9.94, 2.24, 6.96], "N24": [9.71, 3.27, 3.84], "N48": [2.65, 8.4, 2.44], "N52": [9.4, 0.62, 3.13], "Si85": [2.22, 0.62, 3.41], "Si101": [10.55, 1.98, 3.04]}}, {"charge": "−2", "unpaired_electrons": 1, "carriers": "some trapped elsewhere in the film", "formation_energy_in_r2scan_ev": 5.1, "correction_included_in_hse06_ev": 0.58, "bonds_of_the_added_Ga": "N at 1.84, N at 1.85, N at 1.96, N at 1.98 Å", "atoms_with_most_spin": [{"atom": "Si80", "spin": 0.47, "from_the_added_atom_angstrom": 4.7, "bonds": "N at 1.69, N at 1.70, N at 1.75 Å"}, {"atom": "N1", "spin": 0.14, "from_the_added_atom_angstrom": 4.9, "bonds": "Si at 1.71, Si at 1.77, Si at 1.79 Å"}], "other_minima": [{"uncorrected_energy_over_this_in_hse06_ev": 0.42, "unpaired_electrons": 1}], "unpaired_electrons_tried_in_either_method": [1], "starts": {"HSE06": 2, "r²SCAN": 12}, "largest_force_ev_per_angstrom": 0.022, "relaxed_positions_of_atoms_that_moved_over_0.15_angstrom": {"N1": [8.6, 4.51, 0.84], "N7": [5.04, 3.42, 2.46], "N18": [1.27, 0.06, 2.14], "N20": [9.6, 6.36, 9.78], "N21": [8.53, 1.6, 0.47], "N24": [9.7, 3.29, 3.83], "N26": [6.74, 1.68, 2.35], "N48": [2.66, 8.37, 2.44], "N52": [9.36, 0.66, 3.13], "N57": [3.62, 1.45, 3.09], "Si80": [6.4, 3.05, 1.42], "Si85": [2.15, 0.56, 3.42], "Si100": [3.4, 2.91, 2.22], "Si101": [10.52, 2.0, 3.03], "Si103": [5.33, 1.61, 3.43]}}, {"charge": "−3", "unpaired_electrons": 0, "carriers": "some trapped elsewhere in the film", "lowest_of_the_charges_tried_at_fermi_levels": "above 2.85 eV", "formation_energy_in_r2scan_ev": 7.38, "correction_included_in_hse06_ev": 1.47, "bonds_of_the_added_Ga": "N at 1.84, N at 1.85, N at 1.96, N at 1.98 Å", "trapped_pairs": [{"what": "a pair of electrons", "mainly_on": [{"atom": "Si80", "share": 0.29, "from_the_added_atom_angstrom": 4.7, "bonds": "N at 1.73, N at 1.74, N at 1.79 Å"}, {"atom": "N1", "share": 0.12, "from_the_added_atom_angstrom": 4.9, "bonds": "Si at 1.71, Si at 1.75, Si at 1.77 Å"}]}], "unpaired_electrons_tried_in_either_method": [0, 2], "starts": {"HSE06": 1, "r²SCAN": 20}, "largest_force_ev_per_angstrom": 0.022, "relaxed_positions_of_atoms_that_moved_over_0.15_angstrom": {"N1": [8.72, 4.55, 0.83], "N7": [4.96, 3.34, 2.53], "N18": [1.24, 0.04, 2.14], "N20": [9.6, 6.37, 9.73], "N21": [8.55, 1.6, 0.45], "N24": [9.69, 3.3, 3.83], "N26": [6.75, 1.76, 2.33], "N41": [7.71, 4.24, 6.05], "N42": [1.08, 1.81, 4.11], "N48": [2.66, 8.37, 2.44], "N52": [9.35, 0.67, 3.13], "N57": [3.6, 1.4, 3.1], "N61": [0.86, 4.41, 5.42], "Si68": [5.65, 4.93, 2.82], "Si80": [6.37, 3.2, 1.43], "Si85": [2.13, 0.53, 3.42], "Si100": [3.36, 2.86, 2.23], "Si101": [10.52, 2.0, 3.04], "Si102": [3.08, 5.12, 4.14], "Si103": [5.33, 1.67, 3.4]}}]}